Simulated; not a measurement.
{"formula": "Sr2FeTaO6", "space_group": "P2_1/c", "property": "surface energy and band edges", "of": {"face": "(0 1 0)", "termination": "2 O, with Sr2FeTaO2 at 1.33 Å beneath it as cut"}, "method": {"name": "r²SCAN+U (U = 2.5 eV on Fe) on a slab, with HSE06 for the band edges that are marked so", "program": "dft", "known_error": "Magnets with a gap are untested, and on ten faces of other crystals ionisation energies were on average 0.8 eV too low in r²SCAN and 0.4 eV off in HSE06, and up to 1.7 and 1.1 too low. No slab in those tests had a U."}, "notes": ["The slab was started in the crystal's magnetic order, and no other was tried at the face.", "The band edges are the crystal's own, and leave out the face's states in the gap.", "The moments are sizes, for each element's outermost atoms, however deep those lie. Each is within a sphere whose radius is about 0.4 of its atom's shortest bond, so a change in that bond at the face changes the value by that alone.", "The cut parts a slightly buckled plane of atoms, and a face that ends in the whole plane can have very different values.", "The cut breaks 26.9 Sr–O (2.72 to 3.06 Å), 4.5 Fe–O (2.02 Å) and 4.5 Ta–O (1.98 Å) bonds per nm², for the two new faces together.", "With a U, the d or f electrons at a face may have several states, and no other was sought.", "The slab is bare and stoichiometric. A learned potential (PET-OMat) chose its cut and starting positions, from which r²SCAN+U relaxed it, with its middle held. A reconstruction may have been missed.", "The values leave out spin–orbit coupling.", "The remaining notes are on the crystal's structure and ground state.", "In our tests on oxides, the gap in r²SCAN with a U missed measured ones by 0.5 eV on average, and was about as often too wide as too narrow.", "r²SCAN+U can choose the wrong magnetic order, or give one to a crystal that really has none."], "caution": "Some of these results are doubtful; see the notes after them.", "structure": {"cell": {"a": 5.634, "b": 5.613, "c": 9.724, "beta": 125.41}, "sites": [["Sr", "4e", 0.2473, 0.0087, 0.7497], ["Fe", "2a", 0, 0, 0], ["Ta", "2d", 0.5, 0, 0.5], ["O", "4e", 0.2141, 0.2343, 0.4748], ["O", "4e", 0.2408, 0.7386, 0.4746], ["O", "4e", 0.3012, 0.0034, 0.2525]], "relaxed_in": "r²SCAN+U (U = 2.5 eV on Fe)", "starting_structure": "a calculated one from the Materials Project", "slab": {"atoms": 120, "thickness_A": 16.8, "surface_cell": {"a": 9.72, "b": 9.72, "gamma": 109.2}}}, "values": {"surface_energy_J_per_m2": 1.41, "ionisation_energy_eV": 6.54, "electron_affinity_eV": 3.86, "ionisation_energy_hse06_eV": 7.23, "electron_affinity_hse06_eV": 3.59, "gap_at_face_eV": 2.05, "filled_surface_states_above_valence_top_eV": 0.63, "tensile_surface_stress_averaged_over_directions_N_per_m": 1.0, "outer_atoms_move_out_from_slab_middle_A": {"O": -0.32}, "moment_within_spheres_of_topmost_atoms_μB": {"Fe": 3.66}, "their_moment_within_spheres_in_the_crystal_μB": {"Fe": 4.03}}, "ground_state": {"method": "r²SCAN+U", "program": "dft", "energy_above_hull_meV_per_atom": 0, "magnetic_order": "antiferromagnetic"}, "notes_on_the_results": {"notes": ["The surface stress isn't converged with thickness: a thinner slab gives 0.4 N/m.", "Another cut of this face gives 1.4 J/m²."]}, "run_times": {"this_property": ["The learned potential PET-OMat, first guess at the structure, which DFT may not use (40 atoms): 13 s on 4 vCPUs (AMD EPYC).", "The learned potential PET-OMat, screening and relaxations of candidate slabs, 5 runs: from 98 s (at most 96 atoms, 1 face) to 7.8 min (at most 200 atoms, 9 faces) on 16 vCPUs (Intel Xeon), summing to 17 min.", "r²SCAN+U single point, 19 runs (spin-polarised): from 28 s (40 atoms, 32 k-points) to 4.4 min (120 atoms, 8 k-points, cell with vacuum) on 16 vCPUs (AMD EPYC), summing to 40 min.", "r²SCAN+U relaxation in a fixed cell, 10 runs (spin-polarised, cell with vacuum): from 1.8 min (80 atoms, 4 k-points, 7 steps) to 6.9 min (120 atoms, 6 k-points, 9 steps) on 16 vCPUs (AMD EPYC), summing to 37 min.", "r²SCAN+U single point with band energies, 6 runs (spin-polarised): from 16 s (40 atoms, 18 k-points, bands at 1 k-point) to 10 min (120 atoms, 8 k-points, bands at 18 k-points, cell with vacuum) on 16 vCPUs (AMD EPYC), summing to 45 min.", "HSE06 single point with band energies (40 atoms, 18 k-points, bands at 2 k-points, spin-polarised): 98 s on 32 vCPUs (AMD EPYC).", "HSE06 single point, 5 runs (80 atoms, spin-polarised, cell with vacuum): from 51 min (3 k-points) to 1.7 h (4 k-points) on 32 vCPUs (AMD EPYC), summing to 6.5 h.", "Together these used 246 vCPU-hours.", "These runs were for 5 cuts of its faces together."]}}